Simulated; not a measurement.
{"formula": "Mg3NbFe8", "space_group": "R3m", "property": "Bader charges", "method": {"name": "r²SCAN, with Bader's analysis of the density", "program": "our DFT code", "known_error": "In our tests on over 100 crystals, our DFT code's and VASP's mean charges of an element differed by 0.01 e in the median, and by about 0.3 e at most, in perchlorates, where our DFT code's match a calculation with all the electrons."}, "notes": ["Sites are numbered by element in the order of the structure's list, and are given only where an element's atoms differ by 0.05 e or more.", "A Bader charge is not an oxidation state: in a salt it's usually smaller, and in an alloy it also counts how the atoms share the space.", "Our own script averages the atoms' charges, and gives any maximum of the density on a bond between two like atoms of a non-metal or metalloid to those atoms.", "Electrons between the atoms, as in an electride, count as an atom's unless the density has a maximum there.", "The remaining notes are on the crystal's structure and ground state.", "r²SCAN puts the magnetic metals Cr, Fe and Co too low in energy beside many of their compounds, so one that has been made can seem unstable, most of all where that element is among its competing phases.", "r²SCAN can give a metal moments that are too large, or that the real one lacks, and can choose the wrong order."], "values": {"mean_charges_e": {"Mg": 1.56, "Nb": 0.7, "Fe": -0.67}, "charges_of_unlike_sites_e": {"Fe1": -0.52, "Fe2": -0.82, "Fe3": -0.64, "Fe4": -0.71}, "mean_basin_volumes_Å3": {"Mg": 5.7, "Nb": 17.2, "Fe": 16.7}}, "structure": {"cell": {"a": 4.92, "c": 24.078}, "sites": [["Mg", "3a", 0, 0, 0], ["Mg", "3a", 0, 0, 0.1249], ["Mg", "3a", 0, 0, 0.4989], ["Nb", "3a", 0, 0, 0.6237], ["Fe", "3a", 0, 0, 0.3117], ["Fe", "3a", 0, 0, 0.8124], ["Fe", "9b", 0.166, 0.834, 0.8962], ["Fe", "9b", 0.1672, 0.8328, 0.3942]], "relaxed_in": "r²SCAN", "starting_structure": "a calculated one from the Alexandria database"}, "ground_state": {"method": "r²SCAN", "program": "our DFT code", "energy_above_hull_meV_per_atom": 106, "magnetic_order": "ferrimagnetic"}, "run_times": {"this_property": ["Our DFT code, r²SCAN single point with Bader charges (12 atoms, 512 k-points, spin-polarised): 52 s on 16 vCPUs (AMD EPYC)."]}}